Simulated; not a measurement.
{"formula": "CoSb3", "space_group": "Im-3", "property": "relaxed structure and ground state", "method": {"name": "PBE", "program": "dft", "in_general": "The crystal is relaxed with density functional theory in a plane-wave PAW code, using PBE, a GGA functional, with spin. DFT starts from a learned potential's guess (PET-MAD or PET-OMat) where that lies near the starting structure, and from the starting structure too where the guess goes far. A few collinear magnetic orders are tried wherever a moment survives, and the relaxation keeps the starting symmetry unless such an order lowers it. All this is at 0 K, for perfectly ordered crystals, without zero-point energy, spin–orbit coupling, a Hubbard U or long-range dispersion forces."}, "values": {"volume_Å3_per_atom": 23.68, "density_g_per_cm3": 7.44, "formation_energy_eV_per_atom": -0.175, "band_gap_eV": 0.16, "least_direct_gap_eV": 0.16, "magnetic_order": "none"}, "structure": {"cell": {"a": 9.117}, "sites": [["Co", "8c", 0.25, 0.25, 0.25], ["Sb", "24g", 0, 0.1593, 0.3336]], "relaxed_in": "PBE", "starting_structure": "a measured one from the Crystallography Open Database", "before_relaxation": {"space_group": "Im-3", "cell": {"a": 9.035}, "sites": [["Co", "8c", 0.25, 0.25, 0.25], ["Sb", "24g", 0, 0.1602, 0.3351]]}}, "measured": ["Measured at an unlisted temperature: a = 9.035 Å (Acta Chemica Scandinavica A 28, 99, 1974; COD 9015513). The relaxed volume is 2.8% larger. In the measured cell, the relaxed fractional coordinates put every atom within 0.02 Å of its measured place."], "notes_on_the_results": {"notes": ["Relaxed CoSb₃: space group Im-3, 16 atoms in the primitive cell, 23.68 Å³ per atom, 7.44 g/cm³", "Neighbours: Co has 6 Sb at 2.54 Å [octahedron, angles 86 to 94°]. Sb has 2 Co at 2.54 Å (127° apart) and 2 Sb at 2.90 and 3.03 Å.", "Formation energy: −0.175 eV per atom, from ferromagnetic hcp Co (space group P6_3/mmc) and rhombohedral Sb (space group R-3m).", "Magnetism: no moments survive from a start with parallel spins.", "Band gap (PBE): 0.16 eV, direct, at Γ."]}, "run_times": {"this_calculation": ["PBE single point, 5 runs (16 atoms): from 3 s (32 k-points, light settings) to 23 s (32 k-points, spin-polarised, light settings) on 4 vCPUs, summing to 58 s.", "PBE relaxation (16 atoms, 4×4×4 k-mesh, 6 steps): 31 s on 4 vCPUs (AMD EPYC).", "PBE single point with band energies, 3 runs (16 atoms, 4×4×4 k-mesh): from 6 s (bands at 2 k-points) to 43 s (bands at 38 k-points) on 4 vCPUs, summing to 55 s.", "Together these used 9.6 vCPU-minutes."]}}